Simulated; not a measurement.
{"property": "hyperfine couplings of a paramagnetic defect, as ESR and ENDOR would see them", "host": "silicon", "formula": "Si", "defect": "Au on a site of Si next to an interstitial Mn", "symbol": "Au_Si–Mn_i", "charge": 0, "spin_S": "2", "method": "Every coupling is calculated by DFT, and not measured, in the plane-wave PAW program VASP 6.6.1 (a patched build), with the tensors as in Szász, Hornos, Marsman and Gali (Phys. Rev. B 88, 075202). Each is under its method's name: the screened hybrid HSE06; DD-PBE0, an unscreened hybrid with a share of 1/ε∞ = 0.089 of exact exchange (with ε∞ from HSE06 in our DFT code); the meta-GGA r²SCAN; or the GGA PBEsol. With less exact exchange a trapped carrier tends to spread further. The cell has 216 sites, on r²SCAN's lattice from our DFT code, with the Γ point alone, a cutoff of 400 eV and the PAW files Au, Mn_pv and Si_GW. The starting structure and the spin came from an earlier search over sites, shapes and spins, in r²SCAN and HSE06 in our DFT code. HSE06 relaxed it at that spin, aiming at forces under 0.05 eV/Å. Each method was then made self-consistent at that one structure and spin, from HSE06's orbitals. To show the one k-point's error, which is probably smaller in the hybrids, PBEsol was also run on a 2×2×2 Monkhorst–Pack mesh. The contact term includes VASP's perturbative term for the core's polarisation at Au and Mn, which VASP finds with a GGA's potential in every method. It leaves out the frozen core's polarisation at Si. No quadrupole coupling is given for Au, as the field gradient there depends too much on the PAW file or on spin–orbit coupling. No zero-field splitting is given, since this method can't give one for spins on heavier atoms or on separate anions. The calculation is scalar-relativistic, with no spin–orbit coupling, and so has no g shift and no orbital term. It has no vibrations either. Nuclear spins, moments and abundances are from EasySpin's table, after Stone (IAEA INDC(NDS)-0658 and 0650).", "lab_check": "For transition-metal guests' own nuclei, the method missed its check against 28 measured couplings: HSE06's median error in a coupling's size was 39%, with 8 within 30%. DD-PBE0's was 39%, r²SCAN's 51% and PBEsol's 48%. Even the 16 d³ and d⁵ ions of V to Fe, which have little orbital moment, were all too small in size in HSE06, by 30 to 57%. The 5 d⁷ and d⁸ ions of Co, Ni and Cu, whose orbital term is left out, were all too large, by 15 to 216%. For nuclei other than transition-metal guests' own, the method passed its check against 73 measured couplings of 45 centres: HSE06's median error in a coupling's size was 7%, with 65 within 30%. DD-PBE0's was 7%, r²SCAN's 10% and PBEsol's 19%. HSE06's median error in 16 measured quadrupole couplings' sizes was 8%, and 58 of 71 centres had the point group of their source's model. Signs weren't checked, and many of the measured values were read from abstracts or from others' tables. Another 8 measured centres have no finished calculation.", "known_error": "In tests in HSE06 on a few centres, the largest coupling of the atom with the most spin changed by up to 7% in a cell twice as large (5 centres, in SiC, AlN, Si₃N₄ and HfO₂), by up to 3% with a higher cutoff and finer grids (9 centres), and by under 1% when relaxed further (10). In the first two of those tests, weaker couplings changed by up to 11% and 6%. All of those were at the Γ point. For five more centres in smaller cells of InGaZnO₄, In₂O₃ and ZnO, three of them at a mean-value point, the higher cutoff and finer grids changed none by over 4%. In narrower gaps the spin reaches further, and the errors are larger: for Se⁺ in Si, in PBEsol, 512 sites on a mesh changed the nearest Si's coupling by about 20%, and a weaker one by over a factor of two. Each PAW file was tested on a few small radicals or free ions, against all-electron X2C in PySCF in the same functional, with the coupling's operator by our own code. Each isotope below has VASP's error in a for the worst test with s-like spin, and for the worst with pure p or d spin, whose a comes from polarisation alone, where there was such a test. Those errors are percentages of the all-electron HSE06 value, and a positive one lies on the side away from zero. With p or d spin, much of r²SCAN's and PBEsol's difference from HSE06 in a is this error in the core's treatment, so b and the atoms' spins compare the functionals more fairly. The field gradients weren't tested in that way. Quadrupole couplings of B, Zn, Ga, Ge and In may be somewhat off. Searching 61 defects again, with three times the random moves, found a lower state at 7 of their 183 stable charges (4%).", "definitions": "Couplings are for H = S·A·I, with the state's whole spin S, and include the sign of the isotope's magnetic moment. The isotropic part a is the contact term. The axial part b is half of the dipolar principal value of largest size, so an axial tensor has a + 2b along its axis and a − b across it. At g = 2, 28.0 MHz splits a line by 1 mT. Vzz is the electric field gradient's principal value of largest size, and η is |Vxx − Vyy|/|Vzz|. In the methods other than HSE06, b and Vzz are from the principal values whose axes lie nearest to HSE06's. An atom's spin is the net spin, in electrons, of all the space that is nearer to it than to any other atom, so a vacancy's is shared among its neighbours. The parts by angular momentum are those within its PAW sphere, which misses much of a diffuse orbital and can take in some of a neighbour's. Places are in Å from the defect's middle. They and the axes are in the Cartesian frame of the primitive cell below. A small v is a vacancy.", "notes": ["Another state, with S = 3, was relaxed too, and in HSE06 lies 0.22 eV above this one.", "In PBEsol the largest coupling of the atom with the most spin differs between the one k-point and the mesh by 58% of the larger, so the other methods' values may be rough too.", "Spin lies in the d shell of Au and Mn. Except in high-spin d⁵ and octahedral d³, the missing orbital term can change its couplings by up to a factor of three, or even their sign."], "structure_in_HSE06": {"in_words": "One Au lies on a 4-fold site of Si, with 4 Si at 2.33 to 2.47 Å and 1 Mn at 2.54 Å. One Mn lies between the sites, with 9 Si at 2.50 to 2.77 Å and 1 Au at 2.54 Å. Those two atoms are 2.54 Å apart.", "atoms_as_element_x_y_z_spin": ["Au -0.75 0.73 -0.73 -0.12", "Mn 0.75 -0.73 0.73 4.13", "Si -2.06 2.09 -2.09 -0.02", "Si -2.02 -0.75 0.74 0.05", "Si 0.82 2.00 0.69 -0.12", "Si 0.82 -0.69 -2.00 -0.12", "Si 2.20 -2.15 -0.73 0.05", "Si 2.20 0.73 2.15 0.05", "Si -0.73 -2.16 2.16 0.06", "Si 0.74 -3.46 0.73 0.03", "Si 0.74 -0.73 3.46 0.03", "Si 3.52 -0.72 0.72 0.03"]}, "spin_on_all_atoms_by_element": {"HSE06": {"Au": -0.12, "Mn": 4.13, "Si": -0.01}, "DD-PBE0": {"Au": -0.07, "Mn": 3.7, "Si": 0.37}, "r²SCAN": {"Au": -0.09, "Mn": 3.79, "Si": 0.29}, "PBEsol": {"Au": -0.02, "Mn": 3.09, "Si": 0.92}, "PBEsol on the mesh": {"Au": -0.04, "Mn": 3.3, "Si": 0.73}}, "isotopes": {"⁵⁵Mn": {"I": "5/2", "γ/2π_MHz/T": 10.529, "Q_barn": 0.33, "natural_abundance_percent": 100.0, "tests_on_radicals": {"with pure d spin": {"all_electron_a_in_HSE06_MHz": -291, "VASP's_error_percent": {"HSE06": -9, "r²SCAN": 13, "PBEsol": 0}}}}, "¹⁹⁷Au": {"I": "3/2", "γ/2π_MHz/T": 0.741, "Q_barn": 0.547, "natural_abundance_percent": 100.0, "tests_on_radicals": {"with pure d spin": {"all_electron_a_in_HSE06_MHz": -179, "VASP's_error_percent": {"HSE06": -9, "PBEsol": 14}}, "with s-like spin": {"all_electron_a_in_HSE06_MHz": 2786, "VASP's_error_percent": {"HSE06": 5, "r²SCAN": 8, "PBEsol": 12}}, "VASP's_error_in_b_in_HSE06_percent": 25}}, "²⁹Si": {"I": "1/2", "γ/2π_MHz/T": -8.465, "natural_abundance_percent": 4.6832, "tests_on_radicals": {"with s-like spin": {"all_electron_a_in_HSE06_MHz": -416, "VASP's_error_percent": {"HSE06": 1, "r²SCAN": -5, "PBEsol": 2}}, "with pure p spin": {"all_electron_a_in_HSE06_MHz": -145, "VASP's_error_percent": {"HSE06": 3, "r²SCAN": -15, "PBEsol": 8}}, "VASP's_error_in_b_in_HSE06_percent": -1}}}, "about_the_shells": "No symmetry was imposed on the runs. The approximate point group has those of the crystal's operations that keep the nearby atoms within 0.07 Å (0.2 Å in a flexible network, if its bonds match), and the main spins and their couplings within 15%, in HSE06 or on a mesh if one was run. Spins and tensors are averaged over it, since the supercell and its k-point often have less symmetry than the defect. Where they split like nuclei by more than that, the group found is too low. A shell is the nuclei of one element that lie about as far from the defect's middle and whose principal values match within about 5% of the largest, by symmetry or by chance. Its values are their mean, and its place, neighbours and axis are those of one of them. Only the defect's own atoms, those with the most spin and the most strongly coupled are given, and none that lies nearly as close to the defect's image in the next cell. The values are for one frozen structure, whose spin can be gathered on fewer atoms than ESR finds. A real centre that hops or tunnels between like distortions shows their average, and one on another of the host's sites may differ.", "approximate_point_group": "Cs", "shells": [{"nucleus": "⁵⁵Mn", "count": 1, "role": "the defect's own and the one with the most spin in HSE06", "caution": "Some of these results are doubtful; see the notes after them.", "place_Å": "0.75 -0.73 0.73", "neighbours": "9 Si at 2.50 to 2.77 Å and 1 Au at 2.54 Å", "spin_on_each_atom": {"HSE06": 4.133, "DD-PBE0": 3.699, "r²SCAN": 3.791, "PBEsol": 3.093, "PBEsol on the mesh": 3.302}, "spin_in_its_sphere_in_HSE06": {"s": 0.04, "p": 0.032, "d": 3.942}, "isotropic_a_MHz": {"HSE06": -58.3, "DD-PBE0": -32.6, "r²SCAN": 11.0, "PBEsol": -12.2, "PBEsol on the mesh": -27.5}, "core's_part_of_a_in_HSE06_MHz": -252, "axial_b_MHz": {"HSE06": 2.33, "DD-PBE0": 4.58, "r²SCAN": 3.7, "PBEsol": 6.51, "PBEsol on the mesh": 6.01}, "principal_values_in_HSE06_MHz": [-60.8, -60.4, -53.6], "axis_of_b_in_HSE06": "0.92 0.27 -0.27", "quadrupole_coupling_eQVzz/h_MHz": {"HSE06": -31.2, "DD-PBE0": -34.8, "r²SCAN": -32.9, "PBEsol": -30.4, "PBEsol on the mesh": -33.7}, "η_in_HSE06": 0.41, "notes_on_the_results": {"caution": ["Between the one k-point and the mesh, PBEsol differs by over a third in this shell's largest hyperfine coupling, so every method is rough there."]}}, {"nucleus": "¹⁹⁷Au", "count": 1, "role": "the defect's own", "caution": "Some of these results are doubtful; see the notes after them.", "place_Å": "-0.75 0.73 -0.73", "from_the_nearest_atom_with_the_most_spin_Å": 2.54, "neighbours": "4 Si at 2.33 to 2.47 Å and 1 Mn at 2.54 Å", "spin_on_each_atom": {"HSE06": -0.12, "DD-PBE0": -0.071, "r²SCAN": -0.085, "PBEsol": -0.018, "PBEsol on the mesh": -0.035}, "spin_in_its_sphere_in_HSE06": {"s": 0.002, "p": -0.057, "d": -0.033}, "isotropic_a_MHz": {"HSE06": 6.87, "DD-PBE0": 8.04, "r²SCAN": 9.27, "PBEsol": 10.3, "PBEsol on the mesh": 6.23}, "core's_part_of_a_in_HSE06_MHz": 1.03, "axial_b_MHz": {"HSE06": -3.38, "DD-PBE0": -2.91, "r²SCAN": -2.97, "PBEsol": -2.18, "PBEsol on the mesh": -1.86}, "principal_values_in_HSE06_MHz": [12.0, 8.47, 0.12], "axis_of_b_in_HSE06": "0.00 0.71 0.71", "notes_on_the_results": {"caution": ["Between the one k-point and the mesh, PBEsol differs by over a third in this shell's largest hyperfine coupling, so every method is rough there."]}}, {"nucleus": "²⁹Si", "count": 2, "place_Å": "0.82 -0.69 -2.00", "from_the_nearest_atom_with_the_most_spin_Å": 2.73, "neighbours": "3 Si at 2.33 to 2.38 Å, 1 Au at 2.47 Å and 1 Mn at 2.73 Å", "spin_on_each_atom": {"HSE06": -0.124, "DD-PBE0": -0.076, "r²SCAN": -0.089, "PBEsol": -0.021, "PBEsol on the mesh": -0.028}, "spin_in_its_sphere_in_HSE06": {"s": -0.009, "p": -0.052, "d": 0.002}, "isotropic_a_MHz": {"HSE06": 19.6, "DD-PBE0": 14.1, "r²SCAN": 16.8, "PBEsol": 9.87, "PBEsol on the mesh": 8.28}, "axial_b_MHz": {"HSE06": 4.73, "DD-PBE0": 3.72, "r²SCAN": 4.03, "PBEsol": 2.67, "PBEsol on the mesh": 2.51}, "principal_values_in_HSE06_MHz": [29.1, 16.2, 13.7], "axis_of_b_in_HSE06": "-0.39 0.54 0.74"}, {"nucleus": "²⁹Si", "count": 1, "place_Å": "-2.02 -0.75 0.74", "from_the_nearest_atom_with_the_most_spin_Å": 2.77, "neighbours": "3 Si at 2.33 to 2.38 Å, 1 Au at 2.44 Å and 1 Mn at 2.77 Å", "spin_on_each_atom": {"HSE06": 0.049, "DD-PBE0": 0.073, "r²SCAN": 0.073, "PBEsol": 0.08, "PBEsol on the mesh": 0.06}, "spin_in_its_sphere_in_HSE06": {"s": 0.005, "p": 0.018}, "isotropic_a_MHz": {"HSE06": -11.3, "DD-PBE0": -10.6, "r²SCAN": -11.9, "PBEsol": -5.91, "PBEsol on the mesh": -8.59}, "axial_b_MHz": {"HSE06": -1.82, "DD-PBE0": -2.47, "r²SCAN": -2.51, "PBEsol": -2.76, "PBEsol on the mesh": -2.09}, "principal_values_in_HSE06_MHz": [-14.9, -10.1, -8.87], "axis_of_b_in_HSE06": "0.08 0.70 -0.70"}, {"nucleus": "²⁹Si", "count": 1, "place_Å": "-2.02 -3.52 3.52", "from_the_nearest_atom_with_the_most_spin_Å": 4.83, "neighbours": "4 Si at 2.32 to 2.36 Å", "spin_on_each_atom": {"HSE06": 0.034, "DD-PBE0": 0.044, "r²SCAN": 0.045, "PBEsol": 0.05, "PBEsol on the mesh": 0.047}, "spin_in_its_sphere_in_HSE06": {"s": 0.005, "p": 0.013, "d": 0.001}, "isotropic_a_MHz": {"HSE06": -10.4, "DD-PBE0": -12.4, "r²SCAN": -14.0, "PBEsol": -14.1, "PBEsol on the mesh": -12.8}, "axial_b_MHz": {"HSE06": -1.28, "DD-PBE0": -1.61, "r²SCAN": -1.64, "PBEsol": -1.7, "PBEsol on the mesh": -1.53}, "principal_values_in_HSE06_MHz": [-12.9, -9.13, -9.02], "axis_of_b_in_HSE06": "0.58 0.58 -0.58"}, {"nucleus": "²⁹Si", "count": 2, "place_Å": "3.55 -3.52 -2.05", "from_the_nearest_atom_with_the_most_spin_Å": 4.83, "neighbours": "4 Si at 2.33 to 2.36 Å", "spin_on_each_atom": {"HSE06": 0.012, "DD-PBE0": 0.023, "r²SCAN": 0.023, "PBEsol": 0.034, "PBEsol on the mesh": 0.032}, "spin_in_its_sphere_in_HSE06": {"s": 0.003, "p": 0.004, "d": 0.001}, "isotropic_a_MHz": {"HSE06": -6.41, "DD-PBE0": -8.27, "r²SCAN": -9.32, "PBEsol": -9.42, "PBEsol on the mesh": -9.3}, "axial_b_MHz": {"HSE06": -0.5, "DD-PBE0": -0.84, "r²SCAN": -0.84, "PBEsol": -1.1, "PBEsol on the mesh": -1.02}, "principal_values_in_HSE06_MHz": [-7.4, -5.94, -5.89], "axis_of_b_in_HSE06": "-0.58 0.56 0.59"}, {"nucleus": "²⁹Si", "count": 1, "place_Å": "-0.73 -2.16 2.16", "from_the_nearest_atom_with_the_most_spin_Å": 2.5, "neighbours": "4 Si at 2.32 to 2.43 Å and 1 Mn at 2.50 Å", "spin_on_each_atom": {"HSE06": 0.057, "DD-PBE0": 0.078, "r²SCAN": 0.072, "PBEsol": 0.1, "PBEsol on the mesh": 0.096}, "spin_in_its_sphere_in_HSE06": {"s": -0.002, "p": 0.01, "d": 0.008}, "isotropic_a_MHz": {"HSE06": 4.45, "DD-PBE0": 4.35, "r²SCAN": 2.9, "PBEsol": 2.94, "PBEsol on the mesh": 1.51}, "axial_b_MHz": {"HSE06": 1.25, "DD-PBE0": 1.44, "r²SCAN": 1.52, "PBEsol": 1.49, "PBEsol on the mesh": 1.4}, "principal_values_in_HSE06_MHz": [6.95, 3.31, 3.07], "axis_of_b_in_HSE06": "0.50 0.61 -0.61"}, {"nucleus": "²⁹Si", "count": 1, "place_Å": "3.52 -0.72 0.72", "from_the_nearest_atom_with_the_most_spin_Å": 2.77, "neighbours": "4 Si at 2.35 to 2.42 Å and 1 Mn at 2.77 Å", "spin_on_each_atom": {"HSE06": 0.025, "DD-PBE0": 0.032, "r²SCAN": 0.03, "PBEsol": 0.036, "PBEsol on the mesh": 0.039}, "spin_in_its_sphere_in_HSE06": {"s": 0.002, "p": 0.006, "d": 0.002}, "isotropic_a_MHz": {"HSE06": -4.92, "DD-PBE0": -3.7, "r²SCAN": -4.0, "PBEsol": -1.88, "PBEsol on the mesh": -3.71}, "axial_b_MHz": {"HSE06": -0.97, "DD-PBE0": -1.16, "r²SCAN": -1.19, "PBEsol": -1.16, "PBEsol on the mesh": -1.17}, "principal_values_in_HSE06_MHz": [-6.87, -4.27, -3.63], "axis_of_b_in_HSE06": "0.00 0.71 0.71"}], "agreement_between_methods": {"about": "Each is against HSE06. The overlap is 1 − Σ|s − s′|/Σ(|s| + |s′|) over all atoms, and is 1 where their spins are the same. The counts and the mean are over the shells above that have a principal value of 5 MHz or more in HSE06, and the mean is of the changes' sizes, in the principal value whose axis lies nearest to that of HSE06's largest.", "DD-PBE0": {"overlap_of_the_atoms'_spins": 0.91, "shells_with_the_same_sign_of_a": "8 of 8", "same_strongest_shell": true, "mean_change_in_the_largest_principal_value_percent": 19}, "r²SCAN": {"overlap_of_the_atoms'_spins": 0.93, "shells_with_the_same_sign_of_a": "7 of 8", "same_strongest_shell": false, "mean_change_in_the_largest_principal_value_percent": 34}, "PBEsol": {"overlap_of_the_atoms'_spins": 0.78, "shells_with_the_same_sign_of_a": "8 of 8", "same_strongest_shell": true, "mean_change_in_the_largest_principal_value_percent": 40}}, "host_crystal": {"space_group": "Fd-3m", "primitive_cell_Å": ["0.0000 2.7221 -2.7221", "-2.7221 -2.7221 0.0000", "0.0000 2.7221 2.7221"], "supercell_matrix": [[-3, -6, -3], [-3, 0, 3], [-3, 0, -3]], "nearest_image_Å": 16.3}, "run_times": ["a rough start in PBEsol or PBEsol+U, an HSE06 relaxation, and the couplings in HSE06 and then in the three other methods, and in PBEsol on a mesh, in VASP (217 atoms): 22,164 s on 32 vCPUs (Intel Xeon).", "a rough start in PBEsol or PBEsol+U and an HSE06 relaxation of the other state, in VASP (217 atoms): 2,675 s on 32 vCPUs (AMD EPYC)."]}